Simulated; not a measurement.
{"formula": "SnW(PO4)2", "space_group": "C2/m", "property": "electric field gradients and quadrupole couplings", "method": {"name": "r²SCAN+U (U = 3 eV on W)", "program": "dft", "known_error": "In our tests on 74 crystals, none a known magnet or with a U, 83 quadrupole couplings lay typically 10% from the measured ones, but small ones can be far off, and in four salts with nearly degenerate d orbitals Fe's Mössbauer splittings were mostly 1.6 to 3 times too large."}, "notes": ["The gradients are for atoms at rest. Vzz is the tensor's principal value of largest size. A coupling is the size of eQVzz/h, for the isotope's tabulated quadrupole moment Q (Stone, IAEA, INDC(NDS)-0833, 2021). A site's number counts its element's sites in the structure's order.", "Spin–orbit coupling is left out, which can move the gradients at and beside Sn and W. In our tests it moved some heavy elements' by next to nothing, and Bi's in Bi₂Se₃ by over half.", "We haven't compared a gradient at W with measurement, so the known error doesn't cover it.", "The gradients are those of the magnetic state, whose order, uneven filling of the orbitals or slight distortion can give a site a gradient or an asymmetry that the structure's symmetry forbids. Where it makes a site's atoms differ, the largest is given. An NQR line leaves out the hyperfine field of that order, which would split it.", "The remaining notes are on the crystal's structure and ground state.", "The gap in r²SCAN+U may be too narrow, but a U on Mo or W can also open a gap in a crystal that is really a metal.", "The magnetic orders were compared without spin–orbit coupling, which is strong on W, and can change which is lowest.", "r²SCAN+U can choose the wrong magnetic order, or give one to a crystal that really has none."], "caution": "The crystal's structure or ground state is in some doubt; see the notes after the results.", "structure": {"cell": {"a": 8.071, "b": 5.328, "c": 7.459, "beta": 92.21}, "sites": [["Sn", "2a", 0, 0, 0], ["W", "2c", 0, 0, 0.5], ["P", "4i", 0.364, 0, 0.7217], ["O", "4i", 0.24, 0, 0.5588], ["O", "4i", 0.2903, 0, 0.9039], ["O", "8j", 0.0269, 0.2614, 0.2983]], "relaxed_in": "r²SCAN+U (U = 3 eV on W)", "starting_structure": "a calculated one from the Alexandria database"}, "values": {"sites": {"Sn": {"Vzz_1e21_V_per_m2": -8.46, "asymmetry": 0.7}, "W": {"Vzz_1e21_V_per_m2": 32.2, "asymmetry": 0.55}, "P": {"Vzz_1e21_V_per_m2": -3.07, "asymmetry": 0.24}, "O1": {"Vzz_1e21_V_per_m2": 9.78, "asymmetry": 0.07, "Vzz_axis": "towards a neighbouring P", "isotope": "17O", "quadrupole_coupling_size_MHz": 6.06, "highest_NQR_line_MHz": 1.81}, "O2": {"Vzz_1e21_V_per_m2": 8.06, "asymmetry": 0.36, "Vzz_axis": "towards a neighbouring P", "isotope": "17O", "quadrupole_coupling_size_MHz": 4.99, "highest_NQR_line_MHz": 1.46}, "O3": {"Vzz_1e21_V_per_m2": 9.59, "asymmetry": 0.46, "Vzz_axis": "towards a neighbouring P", "isotope": "17O", "quadrupole_coupling_size_MHz": 5.94, "highest_NQR_line_MHz": 1.72}}}, "ground_state": {"method": "r²SCAN+U", "program": "dft", "energy_above_hull_meV_per_atom": 39, "magnetic_order": "antiferromagnetic"}, "notes_on_the_results": {"notes": ["By Löwdin's projections, O1's p orbital along the axis of Vzz holds 1.54 electrons, and the two across it 1.77 each on average; O2's p orbital along the axis of Vzz holds 1.55 electrons, and the two across it 1.76 each on average; O3's p orbital along the axis of Vzz holds 1.54 electrons, and the two across it 1.77 each on average. These counts move charge from anions to cations, so they compare only between sites with like neighbours, and to about 0.03 electron. In our tests such counts followed large changes of a gradient, but not always those of about 10%.", "The remaining notes are on the crystal's structure and ground state.", "The lowest calculated mixture of competing phases rests on the fitted energy of W, with which that metal's compounds are usually off by 0.1 eV for each of its atoms, and seldom by over 0.3. Alloys and other metal-rich compounds of W are left out in r²SCAN+U, and one of them might lower the mixture.", "The electrons with a U may settle in several states, and this is the lowest that a search found in this cell."]}, "run_times": {"this_property": ["r²SCAN+U single point with electric field gradients (24 atoms, 128 k-points, spin-polarised): 33 s on 16 vCPUs (AMD EPYC).", "r²SCAN+U single point (24 atoms, 128 k-points, spin-polarised): 40 s on 16 vCPUs (AMD EPYC).", "Together these used 19 vCPU-minutes."]}}